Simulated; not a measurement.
{"formula": "Ti5Co", "space_group": "Cmcm", "property": "plasma frequency and Fermi velocity", "method": {"name": "r²SCAN", "program": "The DFT code and BoltzTraP2 26.3.1", "known_error": "In our tests on 28 metals, its plasma frequencies missed the measured ones by 13% in the median and were mostly too high, most of all in the magnets Fe and FeSn, at 1.7 and 2.6 times the measured."}, "notes": ["BoltzTraP2 interpolated the bands from 1265 irreducible k-points. The sums over the Fermi surface are at 300 K, without spin–orbit coupling. The plasma frequency is Drude's, unscreened. All electrons are taken to have one mean free path λ, which isn't calculated. Correlations that make electrons heavier are left out.", "The remaining notes are on the crystal's structure and ground state.", "r²SCAN puts the magnetic metals Cr, Fe and Co too low in energy beside many of their compounds, so one that has been made can seem unstable, most of all where that element is among its competing phases."], "structure": {"cell": {"a": 5.442, "b": 8.091, "c": 8.665}, "sites": [["Ti", "4a", 0, 0, 0], ["Ti", "8f", 0, 0.3434, 0.0617], ["Ti", "8g", 0.2374, 0.611, 0.25], ["Co", "4c", 0, 0.8582, 0.25]], "relaxed_in": "r²SCAN", "starting_structure": "a calculated one from the Open Quantum Materials Database"}, "values": {"plasma_frequency_eV": 2.55, "rms_fermi_velocity_1e5_m_per_s": 1.94, "resistivity_times_mean_free_path_1e-16_ohm_m2": 16.3, "lowest_plasma_frequency_eV": 2.21, "highest_plasma_frequency_eV": 2.84, "resistivity_times_mean_free_path_along_best_axis_1e-16_ohm_m2": 14.4, "resistivity_times_mean_free_path_along_worst_axis_1e-16_ohm_m2": 18.5}, "ground_state": {"method": "r²SCAN", "program": "dft", "energy_above_hull_meV_per_atom": 93, "magnetic_order": "none"}, "notes_on_the_results": {"notes": ["The plasma frequency is 2.84 eV along b, 2.55 along c and 2.21 along a, with a root mean square of 2.55. On their own k-mesh, these sums have 1.05 states per eV and atom at the Fermi level.", "The resistivity times λ is 14.4 × 10⁻¹⁶ Ω m² along b, 16.4 along c and 18.5 along a, with a harmonic mean of 16.3."]}, "run_times": {"this_property": ["r²SCAN single point with band energies, 8 runs (12 atoms, 256 k-points): from 11 s (bands at 78 k-points) to 25 s (bands at 633 k-points) on 16 vCPUs (AMD EPYC), summing to 2.7 min.", "BoltzTraP2, band interpolation and Boltzmann transport, 4 runs (12 atoms, 12 bands): from 5 s (78 irreducible k-points) to 15 s (1,265 irreducible k-points) on 4 vCPUs (AMD EPYC), summing to 33 s.", "Together these used 45 vCPU-minutes."]}}